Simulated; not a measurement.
{"formula": "Mg14ZnCoO16", "space_group": "Pmmm", "property": "band gap and magnetic moments under pressure", "method": {"name": "r²SCAN+U (U = 2.3 eV on Co), from cells of slightly less and more volume with the shape and atoms relaxed, at 0 K", "program": "dft", "known_error": "In our tests of r²SCAN on nine mostly stiff crystals without moments, the gap's dE/d ln V was on average 1.0 eV from the measured one and its dE/dP 7 meV per GPa, though a soft crystal's error per GPa can be many times that, and those tests say nothing of a magnet's slopes."}, "notes": ["The remaining notes are on the crystal's structure and ground state.", "In our tests on oxides, the gap in r²SCAN with a U missed measured ones by 0.5 eV on average, and was about as often too wide as too narrow.", "r²SCAN+U can choose the wrong magnetic order, or give one to a crystal that really has none."], "structure": {"cell": {"a": 4.212, "b": 8.425, "c": 8.428}, "sites": [["Mg", "1a", 0, 0, 0], ["Mg", "1e", 0, 0.5, 0], ["Mg", "2o", 0.5, 0.25, 0], ["Mg", "2p", 0.5, 0.25, 0.5], ["Mg", "2s", 0.5, 0, 0.2502], ["Mg", "2t", 0.5, 0.5, 0.2503], ["Mg", "4u", 0, 0.2501, 0.2502], ["Zn", "1c", 0, 0, 0.5], ["Co", "1g", 0, 0.5, 0.5], ["O", "1b", 0.5, 0, 0], ["O", "1d", 0.5, 0, 0.5], ["O", "1f", 0.5, 0.5, 0], ["O", "1h", 0.5, 0.5, 0.5], ["O", "2m", 0, 0.25, 0], ["O", "2n", 0, 0.2499, 0.5], ["O", "2q", 0, 0, 0.2467], ["O", "2r", 0, 0.5, 0.2467], ["O", "4v", 0.5, 0.25, 0.2508]], "relaxed_in": "r²SCAN+U (U = 2.3 eV on Co)", "starting_structure": "a calculated one from the Materials Project"}, "values": {"gap_slope_with_pressure_meV_per_GPa": -8.6, "gap_slope_with_log_volume_eV": 1.46, "least_direct_gap_slope_with_log_volume_eV": null, "log_moment_slope_with_log_volume": 0.03, "hydrostatic_bulk_modulus_GPa": 170}, "ground_state": {"method": "r²SCAN+U", "program": "dft", "energy_above_hull_meV_per_atom": 6, "band_gap_eV": 3.29, "magnetic_order": "antiferromagnetic"}, "notes_on_the_results": {"notes": ["With 2% less and more volume (steps of 0.02 in ln V), and the shape and atoms relaxed, in the same magnetic order, the pressure changes by +3.54 and −3.26 GPa, which is a bulk modulus of 170 GPa. Each 1% of volume changes a by 0.33%, b by 0.33% and c by 0.33%.", "The r²SCAN+U gap changes by −31 meV when squeezed and by +28 meV when stretched, so dE/d ln V is 1.46 eV and dE/dP is −8.6 meV per GPa.", "The least direct gap is given no slope, since the cell folds the bands of a smaller one.", "The integral of the spin density's size, which is 0.09 μB per atom, changes by −0.07% when squeezed and by +0.06% when stretched, so d ln m/d ln V is 0.03."]}, "run_times": {"this_property": ["r²SCAN+U relaxation in a fixed cell, 9 runs (64 atoms, 72 k-points, spin-polarised): from 76 s (1 step) to 6.4 min (3 steps) on 16 vCPUs, summing to 35 min.", "r²SCAN+U single point with band energies, 3 runs (64 atoms, 72 k-points, bands at 68 k-points, spin-polarised): 93 s to 3.1 min each on 16 vCPUs, summing to 7.5 min.", "Together these used 11 vCPU-hours."]}}